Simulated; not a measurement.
{"formula": "FeSiO3", "space_group": "Pbca", "property": "a calculation that gave no result", "of": "relaxed structure and ground state", "method": {"name": "optB86b-vdW", "program": "VASP 6.6.1", "in_general": "The crystal is relaxed with density functional theory in VASP, a plane-wave PAW code, using optB86b-vdW, a nonlocal van der Waals functional, with spin. DFT starts from a learned potential's guess (PET-MAD or PET-OMat) where that lies near the starting structure, and from the starting structure too where the guess goes far. A few collinear magnetic orders are tried wherever a moment survives, and the relaxation keeps the starting symmetry unless such an order lowers it. All this is at 0 K, for perfectly ordered crystals, without zero-point energy, spin–orbit coupling or a Hubbard U. VASP gives the energies, forces and stresses, and our own optimiser moves the atoms and the cell, with the stress corrected for the finite cutoff."}, "notes": ["Its times may leave out other runs that it had begun."], "structure": {"relaxed_in": null, "starting_structure": "a measured one from the Crystallography Open Database", "before_relaxation": {"space_group": "Pbca", "cell": {"a": 5.239, "b": 18.417, "c": 9.073}, "sites": [["Fe", "8c", 0.1259, 0.1242, 0.1539], ["Fe", "8c", 0.1338, 0.1223, 0.5145], ["Si", "8c", 0.0486, 0.7276, 0.661], ["Si", "8c", 0.211, 0.0268, 0.8346], ["O", "8c", 0.039, 0.6847, 0.166], ["O", "8c", 0.06, 0.6881, 0.5039], ["O", "8c", 0.084, 0.5523, 0.7027], ["O", "8c", 0.182, 0.1977, 0.736], ["O", "8c", 0.193, 0.567, 0.9804], ["O", "8c", 0.215, 0.5611, 0.3374]]}}, "notes_on_the_results": {"notes": ["It was stopped before it finished."]}, "run_times": {"this_calculation": ["The learned potential PET-OMat, first guess at the structure, which DFT may not use (80 atoms): 17 s on 4 vCPUs (AMD EPYC).", "VASP, optB86b-vdW single point (80 atoms, 6 k-points, spin-polarised, light settings): 26 min on 32 vCPUs (AMD EPYC).", "The learned potential PET-OMat, finite-difference Hessian to precondition DFT's relaxation (80 atoms): 31 s on 4 vCPUs (AMD EPYC).", "VASP, optB86b-vdW relaxation, unfinished (80 atoms, 24 k-points, spin-polarised): 10 h on 32 vCPUs (AMD EPYC).", "Together these used 334 vCPU-hours."]}}